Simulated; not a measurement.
{"formula": "Y3Fe5O12", "space_group": "Ia-3d", "property": "relaxed structure and ground state", "method": {"name": "r²SCAN0", "program": "dft", "in_general": "The crystal is relaxed with density functional theory in a plane-wave PAW code, using r²SCAN0, a hybrid of r²SCAN with a quarter of exact exchange, with spin. DFT starts from a learned potential's guess (PET-MAD or PET-OMat) where that lies near the starting structure, and from the starting structure too where the guess goes far. A few collinear magnetic orders are tried wherever a moment survives, and the relaxation keeps the starting symmetry unless such an order lowers it. All this is at 0 K, for perfectly ordered crystals, without zero-point energy, spin–orbit coupling, a Hubbard U or long-range dispersion forces. Here r²SCAN relaxes each crystal first and searches its magnetic orders. r²SCAN0 then relaxes it again on a coarser k-mesh, and its energy is corrected to the usual mesh by the change that r²SCAN shows between the two. In HSE06, where we tested it, that leaves an error of about 2 meV per atom in an insulator, and up to 20 in a metal. Where both functionals give a crystal no moments and a gap of over 0.15 eV, and r²SCAN shows that the coarser mesh displaces its structure, that is corrected in the same way."}, "values": {"volume_Å3_per_atom": 11.71, "density_g_per_cm3": 5.23, "formation_energy_eV_per_atom": -2.798, "band_gap_eV": 4.54, "least_direct_gap_eV": 4.66, "magnetic_order": "ferrimagnetic", "net_spin_moment_μB_per_formula_unit": 5.0, "largest_atomic_spin_moment_μB": 4.1}, "structure": {"cell": {"a": 12.326}, "sites": [["Y", "24c", 0.125, 0, 0.25], ["Fe", "16a", 0, 0, 0], ["Fe", "24d", 0.375, 0, 0.25], ["O", "96h", 0.0271, 0.0565, 0.6506]], "relaxed_in": "r²SCAN0", "starting_structure": "a measured one from the Crystallography Open Database", "before_relaxation": {"space_group": "Ia-3d", "cell": {"a": 12.375}, "sites": [["Y", "24c", 0.125, 0, 0.25], ["Fe", "16a", 0, 0, 0], ["Fe", "24d", 0.375, 0, 0.25], ["O", "96h", 0.0269, 0.057, 0.6501]]}}, "measured": ["Measured at an unlisted temperature: a = 12.375 Å (Nakatsuka et al., Acta Crystallographica B, 1995; COD 2101364). The relaxed volume is 1.2% smaller. In the measured cell, the relaxed fractional coordinates put every atom within 0.01 Å of its measured place."], "notes_on_the_results": {"notes": ["Relaxed Y₃Fe₅O₁₂: space group Ia-3d, 80 atoms in the primitive cell, 11.71 Å³ per atom, 5.23 g/cm³", "Neighbours: Y has 8 O (4 at 2.34 and 4 at 2.43 Å). Fe1 has 6 O at 2.01 Å [FeO₆ octahedron, angles 84 to 96°]. Fe2 has 4 O at 1.86 Å [FeO₄ tetrahedron, angles 99 to 115°]. O has 2 Fe at 1.86 and 2.01 Å (126° apart) and 2 Y at 2.34 and 2.43 Å. The shortest Y–Fe distance is 3.08 Å, Fe–Fe 3.45 Å and Y–Y 3.77 Å.", "Formation energy: −2.798 eV per atom, from hcp Y (space group P6_3/mmc, antiferromagnetic in the lowest state that our search found in r²SCAN0, unlike the real metal), ferromagnetic bcc Fe (space group Im-3m) and O₂ molecules.", "Magnetism: undecided, since a doubled cell would be over our limit of 80 atoms, and so no order that alternates from cell to cell was tried. The results here are for the lowest order that was found without doubling the cell, which is ferrimagnetic, with a net moment of 5.00 μB per formula unit (μ₀M = 0.249 T). That doubt is from r²SCAN's search. Spins are opposed in all of the Fe1–Fe2 pairs at 3.45 Å and in none of the Fe2–Fe2 pairs at 3.77 Å. The moments within atomic spheres, whose radii are about 0.4 of each atom's shortest bond and so grow with it, are Fe1 −4.10, Fe2 3.83, O 0.07 μB. r²SCAN searched the magnetic orders from 78 collinear starts, and its best with opposed spins was then relaxed in r²SCAN0, as were parallel spins. In r²SCAN0 it lies 145 meV per Fe below them. In r²SCAN itself, the best order with opposed spins lies 280 meV per Fe below parallel spins.", "r²SCAN had relaxed the crystal to 11.78 Å³ per atom.", "Band gap (r²SCAN0): 4.54 eV, from the top of the valence bands at Γ in the majority spin to the bottom of the conduction bands at Γ in the other. The least direct gap within one spin is 4.66 eV, at Γ. On this structure r²SCAN's gap is 1.49 eV, and its least direct gap within one spin is 1.64 eV."]}, "run_times": {"this_calculation": ["The learned potential PET-OMat, first guess at the structure, which DFT may not use (80 atoms): 10 s on 4 vCPUs (Intel Xeon).", "r²SCAN single point, 83 runs (80 atoms): from 16 s (3×3×3 k-mesh, light settings) to 8.5 min (3×3×3 k-mesh, spin-polarised, light settings) on 16 vCPUs, summing to 3.3 h.", "r²SCAN single point, 2 runs (80 atoms, 2 k-points, spin-polarised): 93 s to 1.9 min each on 4 vCPUs (Intel Xeon).", "r²SCAN relaxation, 2 runs (80 atoms, 3×3×3 k-mesh, spin-polarised): 2.8 min (5 steps) and 3.7 min (6 steps) on 16 vCPUs (AMD EPYC).", "r²SCAN0 single point, 5 runs (80 atoms, spin-polarised): from 7.6 min (2 k-points) to 13 min (2×2×2 k-mesh) on 32 vCPUs, summing to 53 min.", "PBEsol+U single point, 2 runs (80 atoms, 2×2×2 k-mesh, spin-polarised): 2.2 to 2.4 min each on 4 vCPUs (Intel Xeon).", "r²SCAN0 relaxation, 2 runs (80 atoms, 2 k-points, spin-polarised): 26 min (4 steps) and 38 min (5 steps) on 32 vCPUs (Intel Xeon).", "r²SCAN single point with band energies, 3 runs (80 atoms, 4×4×4 k-mesh, spin-polarised): from 88 s (bands at 2 k-points) to 5.1 min (bands at 8 k-points) on 16 vCPUs, summing to 10 min.", "Together these used 121 vCPU-hours."]}}